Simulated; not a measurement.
{"material": "amorphous Al₄₂Te₅₈ oxide", "nominal_atomic_percent": {"Al": 15.05, "O": 64.16, "Te": 20.79}, "how_its_cells_were_made": "The learned potential PET-MAD-S 1.6 cooled 6 melts of about 101 atoms (starting temperature 3000 to 3600 K) at 65 to 80 K/ps, with its pressure corrected to DFT's, to 45% of their starting temperature, and then to 300 K in a few ps. VASP, in r²SCAN+rVV10 without spin, then relaxed each glass's atoms and volume at 0 K. Springs kept the hot anions from pairing. So fast a quench leaves more disorder than a real glass has, and the composition may really crystallise or unmix.", "cell": "Number 5 of 6. One cell's values scatter about the glass's.", "atoms_in_the_cell": {"Al": 16, "O": 66, "Te": 21}, "structure": {"method": "A learned potential's quench, last relaxed in r²SCAN+rVV10 by our DFT code.", "cubic_cell_side_angstrom": 11.412, "positions_angstrom": {"Al": [[1.7, 2.66, 10.1], [1.61, 9.28, 5.99], [4.94, 7.98, 8.79], [6.98, 8.71, 5.3], [6.91, 5.09, 2.49], [5.21, 10.9, 3.99], [5.32, 7.94, 3.01], [8.97, 9.53, 0.51], [6.33, 5.73, 8.01], [2.36, 0.86, 4.83], [8.4, 7.47, 2.82], [6.38, 10.59, 0.99], [2.63, 1.26, 1.53], [1.8, 11.28, 8.7], [10.72, 7.57, 6.32], [2.65, 9.86, 3.03]], "O": [[10.68, 5.79, 6.95], [0.7, 1.14, 5.78], [1.97, 1.65, 3.2], [8.23, 10.9, 7.84], [5.5, 9.56, 8.12], [3.12, 7.81, 8.84], [7.82, 8.82, 3.82], [1.03, 7.72, 7.04], [9.26, 6.98, 5.31], [7.23, 9.48, 10.99], [3.92, 4.27, 4.06], [8.74, 5.66, 2.81], [10.22, 7.78, 2.88], [0.33, 3.73, 9.82], [3.28, 8.52, 5.9], [5.61, 4.56, 9.15], [0.77, 5.68, 2.48], [4.11, 0.54, 4.76], [5.29, 1.87, 9.81], [6.85, 1.05, 0.5], [5.23, 4.85, 1.64], [9.78, 3.39, 2.5], [3.38, 10.82, 9.41], [6.47, 7.11, 9.25], [3.86, 6.84, 3.05], [5.61, 7.62, 4.84], [5.87, 0.8, 7.44], [6.64, 6.84, 2.55], [9.51, 3.06, 11.3], [4.32, 9.49, 3.37], [7.55, 8.35, 6.86], [4.82, 8.49, 10.52], [8.09, 1.08, 4.47], [4.83, 10.98, 0.19], [5.1, 6.92, 7.31], [0.82, 10.66, 10.07], [9.54, 10.41, 10.46], [1.62, 1.79, 0.2], [6.22, 0.09, 2.72], [8.15, 10.64, 1.61], [0.49, 3.7, 4.77], [6.62, 2.74, 2.42], [4.17, 2.1, 1.45], [7.93, 2.13, 8.86], [1.81, 1.65, 8.62], [3.19, 3.64, 10.04], [1.89, 10.49, 4.5], [7.95, 5.45, 7.41], [6.7, 4.67, 4.23], [8.49, 7.85, 0.95], [10.71, 9.73, 1.18], [0.13, 8.66, 5.08], [1.72, 10.48, 7.21], [2.56, 10.94, 1.68], [2.63, 6.73, 0.72], [7.64, 4.65, 0.85], [9.83, 2.44, 6.34], [1.34, 8.62, 2.64], [5.78, 8.88, 1.51], [6.0, 10.25, 5.48], [10.68, 1.34, 3.62], [10.55, 1.27, 9.48], [5.37, 4.56, 6.5], [10.12, 8.82, 7.46], [2.8, 2.39, 5.9], [2.64, 5.48, 7.31]], "Te": [[9.48, 4.76, 1.21], [3.51, 5.14, 2.31], [0.29, 2.89, 3.06], [9.15, 5.23, 5.98], [9.84, 0.88, 5.38], [1.73, 6.63, 8.43], [6.56, 7.73, 0.08], [3.5, 9.85, 11.02], [8.49, 9.05, 8.3], [1.1, 2.83, 6.54], [5.74, 2.67, 0.61], [6.98, 0.59, 9.08], [4.05, 6.79, 5.73], [10.98, 9.42, 3.23], [9.95, 3.08, 9.47], [10.93, 0.11, 11.08], [7.91, 1.13, 2.44], [4.72, 10.75, 6.93], [5.45, 3.51, 4.96], [4.44, 3.19, 8.7], [0.89, 7.05, 1.28]]}}, "density": {"method": "The volume that VASP's r²SCAN+rVV10 gave after the learned potential's quench.", "known_error": "It was 4% from the measured density (root mean square) in 45 oxide glasses and dense films.", "g_per_cm3": 4.66}, "thermal_conductivity": {"method": "Calculated by the harmonic theory of Allen and Feldman, in r²SCAN+rVV10 without spin, by our plane-wave PAW DFT code. That relaxed the cell's atoms again at its volume, to 0.003 eV/Å, and found its force constants by perturbation theory, at 500 eV and Γ. They were interpolated to 4×4×4 wavevectors, with the long-ranged forces of the Born charges. A mode's diffusivity sums its couplings to the others by the heat flux, and we gave that sum's delta function a Gaussian's standard deviation of 1.1 meV, which is four spacings of the lower half of the modes. The modes have Bose–Einstein statistics, and the structure is frozen at every temperature. Anharmonicity, the long free paths of sound waves, any electrons' heat and a film's interfaces are left out.", "known_error": "It usually reads low, and it failed its check on films. For about 55 bulk oxide glasses at room temperature, it gave a median 0.8 of the measured value, and 0.65 to 1.1 for eight in ten. About a quarter of those were measured as diffusivities, which we multiplied by our own heat capacities. For 19 oxide and nitride films the median was 0.8 too, but that range was 0.5 to 1.6, and it predicted the changes between one laboratory's films no better than assuming none. In–Zn and In–Ga–Zn oxides read 0.45 to 0.75, and no oxide of Hf or Zr could be checked. Other temperatures are nearly unchecked, and the cold values can be much lower still, as Si₃N₄'s was at 100 K.", "cautions": ["Some of these results are doubtful; see the notes after them."], "at_300_k_w_per_m_k": 0.563, "along_x_y_and_z_at_300_k_w_per_m_k": [0.638, 0.497, 0.556], "by_temperature_w_per_m_k": {"100 K": 0.297, "150 K": 0.399, "200 K": 0.472, "250 K": 0.525, "300 K": 0.563, "400 K": 0.613, "500 K": 0.642, "600 K": 0.659}, "notes_on_the_results": {"cautions": ["In this cell, some interpolated modes away from Γ are imaginary, and are left out."]}}, "dielectric_response": {"method": "Perturbation theory in r²SCAN+rVV10 by our DFT code, on a shifted 2×2×2 mesh, with the ions' part from the harmonic modes at Γ. One soft mode can dominate that part in a cell.", "known_error": "These weren't themselves checked against measurements. In 356 oxide cells both constants were a median 2% above those of a method in VASP, whose static constant erred by about 25% against measured oxides. That one was 1.6 to 1.8 times too high for five of nine films with much La or Zr, and only 0.4 to 0.6 of the four highest measured constants, those of Nb₂O₅, SrTa₂O₆, LaLuO₃ and a bismuth borate.", "electronic_dielectric_constant": 3.74, "static_dielectric_constant": 16.7, "mean_born_charges_e": {"Al": 2.99, "O": -1.96, "Te": 3.89}}, "run_times": ["r²SCAN+rVV10 relaxation, perturbation theory with a field and Allen–Feldman sums in our DFT code (103 atoms): 637 s on 16 vCPUs (AMD EPYC)."]}